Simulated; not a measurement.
{"formula": "MgFeB4", "space_group": "Cmmm", "property": "electric field gradients and quadrupole couplings", "method": {"name": "r²SCAN", "program": "dft", "known_error": "In our tests on 74 crystals, none a known magnet or with a U, 83 quadrupole couplings lay typically 10% from the measured ones, but small ones can be far off, and in four salts with nearly degenerate d orbitals Fe's Mössbauer splittings were mostly 1.6 to 3 times too large."}, "notes": ["The gradients are for atoms at rest. Vzz is the tensor's principal value of largest size. A coupling is the size of eQVzz/h, for the isotope's tabulated quadrupole moment Q (Stone, IAEA, INDC(NDS)-0833, 2021). A site's number counts its element's sites in the structure's order.", "The gradients are those of the magnetic state, whose order, uneven filling of the orbitals or slight distortion can give a site a gradient or an asymmetry that the structure's symmetry forbids. Where it makes a site's atoms differ, the largest is given. An NQR line leaves out the hyperfine field of that order, which would split it.", "The remaining notes are on the crystal's structure and ground state.", "r²SCAN puts the magnetic metals Cr, Fe and Co too low in energy beside many of their compounds, so one that has been made can seem unstable, most of all where that element is among its competing phases.", "r²SCAN can give a metal moments that are too large, or that the real one lacks, and can choose the wrong order."], "caution": "Some of these results are doubtful; see the notes after them.", "values": {"sites": {"Mg": {"Vzz_1e21_V_per_m2": 0.32, "asymmetry": 0.06, "isotope": "25Mg", "quadrupole_coupling_size_MHz": 1.52, "highest_NQR_line_MHz": 0.455}, "Fe": {"Vzz_1e21_V_per_m2": -3.81, "asymmetry": 0.83}, "B1": {"Vzz_1e21_V_per_m2": -0.82, "asymmetry": 0.64, "Vzz_axis": "along a (towards a neighbouring B)", "isotope": "11B", "quadrupole_coupling_size_MHz": 0.8, "highest_NQR_line_MHz": 0.426}, "B2": {"Vzz_1e21_V_per_m2": 0.8, "asymmetry": 0.04, "Vzz_axis": "along c", "isotope": "11B", "quadrupole_coupling_size_MHz": 0.781, "highest_NQR_line_MHz": 0.391}, "B3": {"Vzz_1e21_V_per_m2": 1.12, "asymmetry": 0.97, "Vzz_axis": "along c", "isotope": "11B", "quadrupole_coupling_size_MHz": 1.1, "highest_NQR_line_MHz": 0.631}}}, "structure": {"cell": {"a": 7.062, "b": 9.103, "c": 3.167}, "sites": [["Mg", "4i", 0, 0.1981, 0], ["Fe", "4g", 0.3297, 0, 0], ["B", "4h", 0.1252, 0, 0.5], ["B", "4j", 0, 0.4066, 0.5], ["B", "8q", 0.2248, 0.342, 0.5]], "relaxed_in": "r²SCAN", "starting_structure": "a calculated one, made by putting other elements into a structure from the Materials Project or the Crystallography Open Database and relaxing it with the learned potential PET-OMat"}, "ground_state": {"method": "r²SCAN", "program": "dft", "energy_above_hull_meV_per_atom": 8, "magnetic_order": "antiferromagnetic"}, "notes_on_the_results": {"notes": ["By Löwdin's projections, B1's p orbital along the axis of Vzz holds 0.94 electrons, and the two across it 0.93 each on average; B2's p orbital along the axis of Vzz holds 0.96 electrons, and the two across it 0.92 each on average; B3's p orbital along the axis of Vzz holds 0.90 electrons, and the two across it 0.95 each on average. These counts move charge from anions to cations, so they compare only between sites with like neighbours, and to about 0.03 electron. In our tests an imbalance of under 0.2 electron followed the gradient poorly.", "At Mg and Fe, a coarser mesh of k-points may change the gradient by up to a quarter, or by 0.04 × 10²¹ V/m² where it is small.", "Where the asymmetry is near 1, Vzz's sign and axis say little.", "The remaining notes are on the crystal's structure and ground state.", "The crystal lies 8 meV per atom above another structure of this formula, one from OQMD in space group Pbam."]}, "run_times": {"this_property": ["r²SCAN single point with electric field gradients, 2 runs (24 atoms, spin-polarised): 23 s (504 k-points) and 40 s (972 k-points) on 16 vCPUs (AMD EPYC).", "r²SCAN single point (24 atoms, 512 k-points, spin-polarised): 36 s on 16 vCPUs (AMD EPYC).", "Together these used 26 vCPU-minutes."]}}